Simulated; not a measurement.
{"subject": "A step of wet etching: the Si–N bond of Si(NH₂)F₂–N(SiH₃)₂, attacked in water by HF with H₃O⁺, with 3 further water molecules", "context": "The cluster is a free molecule that stands for one site of silicon nitride, with no lattice to hold it. The etchant is met in acidified HF. Clusters and etchants are crossed systematically, so this needn't be a workable etch, and one step's rate isn't a film's etch rate.", "cluster_smiles": "N[Si:1](F)(F)[N:2]([SiH3])[SiH3]", "etchant_smiles": "[FH:3].[OH3+]", "numbered_atoms": "1 is the centre, 2 leaves it, and 3 or an atom like it attacks. Protons on N, O, S and halogens are free to move, so the names are of the starting forms.", "total_charge": 1, "method": {"search": "A learned potential (OrbMol-v2), with a correction for the solvent that we fitted to DFT, searched at random for the complexes, intermediates and saddles, with protons passing directly or by way of the other molecules. It kept only paths on which the named etchant breaks the named bond, though a water may bind the centre too, and which leave the cluster's other bonds whole. So an attack by another of the molecules, on another bond or on a capping group may be faster. Most of that search ran on a quicker network that we taught to copy the potential, which then refined the lowest. All structures are closed shells, so no path by way of radicals, or of the solid's own electrons and holes, was searched.", "structures_and_vibrations": "B3LYP-D4 in PySCF, in a C-PCM continuum of water with SMD's radii (but at least 2 Å for metals), then converged the lowest candidates, followed each saddle downhill to both its ends by relaxations in short steps, and gave the vibrations, by differences of its forces. Its basis is def2-SVP on H to F, and def2-TZVP on heavier atoms without the main groups' f functions, with diffuse functions on N, chalcogens and halogens. Every structure, vibration and energy here is from DFT or beyond. ", "energies": "Final energies are single points by PySCF, in the def2-TZVPD basis with density fitting, in SMD's continuum of water at 25 °C, with SMD18's radii for Br and I and at least 2 Å for each metal. Elements past Kr have def2's scalar-relativistic core potentials, and there is no other relativity, no spin–orbit coupling and no counterpoise correction. The second continuum is C-PCM, with 1.2 times the van der Waals radii (1.32 Å for H, and at least 2.4 Å for metals) and no surface tensions. The values in a vacuum are on the same structures. There most ions with two or more negative charges don't bind their last electrons, which only the basis holds in. CCSD(T) is a composite estimate of its basis limit in a vacuum, with ωB97M-V's solvation energy added: Hartree–Fock in quadruple zeta, MP2's correlation extrapolated from triple and quadruple zeta (both by PySCF), and Psi4's DLPNO-CCSD(T) less its local MP2 in triple zeta, with its normal cut-offs, but for a tight one on pairs and looser ones on triples. The bases are jun-cc-pV(n+d)Z for H, B to F and Al to Cl, cc-pwCVnZ for the d block, and aug-cc-pwCVnZ less its highest diffuse shell for the heavier p block, with core potentials from Cu on. The d block's outer cores and the heavier p block's d shells are correlated, and other cores are frozen. On 14 small reactions of ours, the local approximation was 0.014 eV (0.6% of their mean size) from canonical CCSD(T) on average, and at most 0.04 eV (3%), and bound every complex a little too weakly.", "charges_and_bond_orders": "Charges, Wiberg's bond orders (both in intrinsic atomic orbitals) and frontier levels are ωB97M-V's in SMD. Atoms are numbered by their lines in that point's own structure, and angles are in degrees.", "free_energies": "A free energy adds to each method's energy the zero-point and thermal terms of a rigid rotor and harmonic oscillator, with Grimme's free-rotor entropy for soft modes, at 1 mol/L. Each state is the lowest arrangement that was found for it, with no symmetry number or entropy of conformers, so values are for one bond. Changes of conformer and of hydrogen bonds, the moves of protons away from an intermediate's centre or within the reactants' and products' complexes, and a metal's uptake of water are all taken to be fast.", "barriers_and_rates": "The barrier is the largest rise in free energy along the path, from the separate reactants, their complex, or any intermediate that is reached before that rise's top. B3LYP-D4, with estimated thermal terms, judges which minima off the path are so reached. But where such a minimum seemed deep enough to raise the barrier, and its way in lay within about 30 kJ/mol of that top, ωB97M-V at 25 °C settles it for all methods. Every method's barrier is along the path that is lowest by ωB97M-V, which needn't be its own lowest. Rates are Eyring's, with no tunnelling or recrossing. The continuum is that of pure water at 25 °C at every temperature, which is a rough stand-in for a hot or concentrated bath, and its own entropy is counted in the energy. Bringing molecules together costs a gas's entropy here, so a barrier from the separate reactants probably grows too fast with temperature, by roughly 15 kJ/mol in 100 K, and these rates give no reliable activation energy."}, "known_errors": "These calculations missed their check against measurements, in every method. On 31 measured rates of molecules in water, ωB97M-V's barriers are 13 kJ/mol (17%) off on average, which is over a hundredfold in rate. It orders 49 of 53 clearly different pairs of molecules' rates rightly, but its differences are about as far off as the measured ones are large. Against 19 etch rates of Si, Ge and their compounds, each taken as one site's barrier, it's 27 kJ/mol (30%) off, and orders only 16 of 21 clear pairs rightly, so it doesn't predict selectivities. Its 22 activation energies are 30 kJ/mol (51%) too low on average. No molecule tested an oxidation, fluoride's attack on Si, or any bond of Si or Ge but Si–O, and nothing tested HfO₂, ZrO₂, a low-k film or any III–V compound but AlN. For Si–N bonds, ωB97M-V's barriers are 38 kJ/mol (40%) too low on average against six etch rates of silicon nitride, and they wrongly make it faster than silica in dilute HF. In our own tests, three new searches in place of the one, with an earlier and less thorough way of following them up, moved 102 barriers by 4 kJ/mol (6%) on average, 13 of them by over 10, and by at most 26. Converging and vibrating the structures again in a triple-zeta basis on every atom moved 21 smaller cases' barriers by 1.2 kJ/mol (1.4%) on average, and by at most 4. The forces leave out the grid's response. Adding it, on a finer grid, moved 34 structures' free energies by 0.3 kJ/mol on average (0.4% of a typical barrier), and by at most 3.", "separate_reactants": {"about": "The zero of every level is the cluster alone at 1 mol/L, and the etchant together with its waters at 1 mol/L, each in the continuum. That leaves out the coming together of HF and H₃O⁺ from a dilute bath, whose free energy is +21 kJ/mol by ωB97M-V at 1 mol/L, from three waters round each.", "cluster": {"centre": "Si2", "centre's_charge": 1.95, "centre's_neighbours": [{"atoms": "Si2–N5", "group": "N(Si)(Si), which leaves", "length_ang": 1.698, "bond_order": 0.79, "charge": -1.35, "hydrogen_bonds_accepted": 0}, {"atoms": "Si2–N1", "group": "NH₂", "length_ang": 1.677, "bond_order": 0.87, "charge": -1.05, "hydrogen_bonds_accepted": 0, "angle_from_the_leaving_atom": 112}, {"atoms": "Si2–F3", "group": "F", "length_ang": 1.615, "bond_order": 0.62, "charge": -0.58, "hydrogen_bonds_accepted": 0, "angle_from_the_leaving_atom": 108}, {"atoms": "Si2–F4", "group": "F", "length_ang": 1.611, "bond_order": 0.63, "charge": -0.58, "hydrogen_bonds_accepted": 0, "angle_from_the_leaving_atom": 113}], "highest_filled_eV": -10.214, "lowest_empty_eV": 0.811}, "etchant_with_its_waters": {"molecules": "HF + H₃O⁺ + 3 H₂O", "highest_filled_eV": -12.274, "imaginary_modes_counted_as_real_per_cm": ["30i"]}}, "mechanism": "associative: the centre takes a new group, and the bond breaks afterwards", "lowest_path_found": [{"point": "the reactants' complex", "molecules": "Si₃H₉N₂F₂⁺ + HF + 4 H₂O", "free_energy_at_25_C_kJ_per_mol": {"ωB97M-V": 17.3, "PBE0-D3(BJ)": 14.2, "r²SCAN-D4": 15.6, "LC-ωPBE-D3(BJ)": 17.3, "ωB97M-V in C-PCM": 14.1}, "energy_without_thermal_terms_by_ωB97M-V_kJ_per_mol": -46.5, "centre": "Si2", "centre's_charge": 2.01, "centre's_neighbours": [{"atoms": "Si2–N5", "group": "N(Si)(Si), which leaves", "length_ang": 1.669, "bond_order": 0.86, "charge": -1.34, "hydrogen_bonds_accepted": 0}, {"atoms": "Si2–N1", "group": "NH₃", "length_ang": 1.781, "bond_order": 0.61, "charge": -0.84, "hydrogen_bonds_accepted": 0, "angle_from_the_leaving_atom": 113}, {"atoms": "Si2–F3", "group": "F", "length_ang": 1.588, "bond_order": 0.67, "charge": -0.55, "hydrogen_bonds_accepted": 0, "angle_from_the_leaving_atom": 114}, {"atoms": "Si2–F4", "group": "F", "length_ang": 1.59, "bond_order": 0.67, "charge": -0.55, "hydrogen_bonds_accepted": 0, "angle_from_the_leaving_atom": 112}]}, {"point": "saddle 1", "what": "Between the two ends of its descents, Si2–F8 forms and H21 moves from F8 to O12.", "unstable_mode_per_cm": "42i", "that_mode_mostly_changes": ["Si2–F8"], "free_energy_at_25_C_kJ_per_mol": {"ωB97M-V": 18.4, "PBE0-D3(BJ)": 18.9, "r²SCAN-D4": 18.8, "LC-ωPBE-D3(BJ)": 20.6, "ωB97M-V in C-PCM": 15.0}, "energy_without_thermal_terms_by_ωB97M-V_kJ_per_mol": -49.7, "centre": "Si2", "centre's_charge": 2.01, "centre's_neighbours": [{"atoms": "Si2–N5", "group": "N(Si)(Si), which leaves", "length_ang": 1.668, "bond_order": 0.87, "charge": -1.34, "hydrogen_bonds_accepted": 0}, {"atoms": "Si2–N1", "group": "NH₃", "length_ang": 1.788, "bond_order": 0.6, "charge": -0.83, "hydrogen_bonds_accepted": 0, "angle_from_the_leaving_atom": 114}, {"atoms": "Si2–F3", "group": "F", "length_ang": 1.587, "bond_order": 0.68, "charge": -0.55, "hydrogen_bonds_accepted": 0, "angle_from_the_leaving_atom": 115}, {"atoms": "Si2–F4", "group": "F", "length_ang": 1.592, "bond_order": 0.66, "charge": -0.56, "hydrogen_bonds_accepted": 0, "angle_from_the_leaving_atom": 112}, {"atoms": "Si2–F8", "group": "FH", "length_ang": 3.171, "bond_order": 0, "charge": -0.6, "hydrogen_bonds_accepted": 1, "angle_from_the_leaving_atom": 82}], "other_changing_bonds": [{"atoms": "F8–H21", "length_ang": 1.083, "bond_order": 0.47}, {"atoms": "O12–H21", "length_ang": 1.282, "bond_order": 0.36}]}, {"point": "intermediate 1", "what": "an adduct", "molecules": "Si₃H₉N₂F₃ + H₃O⁺ + 3 H₂O", "free_energy_at_25_C_kJ_per_mol": {"ωB97M-V": -38.2, "PBE0-D3(BJ)": -31.9, "r²SCAN-D4": -36.2, "LC-ωPBE-D3(BJ)": -33.6, "ωB97M-V in C-PCM": -33.4}, "energy_without_thermal_terms_by_ωB97M-V_kJ_per_mol": -116.7, "centre": "Si2", "centre's_charge": 1.95, "centre's_neighbours": [{"atoms": "Si2–N5", "group": "N(Si)(Si), which leaves", "length_ang": 1.721, "bond_order": 0.79, "charge": -1.32, "hydrogen_bonds_accepted": 0}, {"atoms": "Si2–N1", "group": "NH₃", "length_ang": 1.858, "bond_order": 0.54, "charge": -0.79, "hydrogen_bonds_accepted": 0, "angle_from_the_leaving_atom": 121}, {"atoms": "Si2–F3", "group": "F", "length_ang": 1.687, "bond_order": 0.51, "charge": -0.62, "hydrogen_bonds_accepted": 0, "angle_from_the_leaving_atom": 95}, {"atoms": "Si2–F4", "group": "F", "length_ang": 1.645, "bond_order": 0.6, "charge": -0.57, "hydrogen_bonds_accepted": 1, "angle_from_the_leaving_atom": 123}, {"atoms": "Si2–F8", "group": "F", "length_ang": 1.711, "bond_order": 0.48, "charge": -0.6, "hydrogen_bonds_accepted": 1, "angle_from_the_leaving_atom": 93}]}, {"point": "saddle 2", "what": "Between the two ends of its descents, Si2–O10 forms.", "unstable_mode_per_cm": "72i", "that_mode_mostly_changes": ["Si2–O10"], "free_energy_at_25_C_kJ_per_mol": {"ωB97M-V": -21.2, "PBE0-D3(BJ)": -9.1, "r²SCAN-D4": -16.8, "LC-ωPBE-D3(BJ)": -13.6, "ωB97M-V in C-PCM": -18.4}, "energy_without_thermal_terms_by_ωB97M-V_kJ_per_mol": -97.5, "centre": "Si2", "centre's_charge": 1.94, "centre's_neighbours": [{"atoms": "Si2–N5", "group": "N(Si)(Si), which leaves", "length_ang": 1.724, "bond_order": 0.74, "charge": -1.34, "hydrogen_bonds_accepted": 0}, {"atoms": "Si2–N1", "group": "NH₃", "length_ang": 1.885, "bond_order": 0.51, "charge": -0.77, "hydrogen_bonds_accepted": 0, "angle_from_the_leaving_atom": 108}, {"atoms": "Si2–F3", "group": "F", "length_ang": 1.668, "bond_order": 0.54, "charge": -0.61, "hydrogen_bonds_accepted": 0, "angle_from_the_leaving_atom": 100}, {"atoms": "Si2–F4", "group": "F", "length_ang": 1.656, "bond_order": 0.59, "charge": -0.58, "hydrogen_bonds_accepted": 1, "angle_from_the_leaving_atom": 111}, {"atoms": "Si2–F8", "group": "F", "length_ang": 1.707, "bond_order": 0.49, "charge": -0.58, "hydrogen_bonds_accepted": 1, "angle_from_the_leaving_atom": 98}, {"atoms": "Si2–O10", "group": "OH₂", "length_ang": 2.951, "bond_order": 0.06, "charge": -0.79, "hydrogen_bonds_accepted": 1, "angle_from_the_leaving_atom": 174}]}, {"point": "intermediate 2", "what": "an adduct", "molecules": "Si₃H₁₁N₂OF₃ + H₃O⁺ + 2 H₂O", "free_energy_at_25_C_kJ_per_mol": {"ωB97M-V": -38.6, "PBE0-D3(BJ)": -24.4, "r²SCAN-D4": -36.1, "LC-ωPBE-D3(BJ)": -31.7, "ωB97M-V in C-PCM": -29.1}, "energy_without_thermal_terms_by_ωB97M-V_kJ_per_mol": -126.7, "centre": "Si2", "centre's_charge": 1.89, "centre's_neighbours": [{"atoms": "Si2–N5", "group": "N(Si)(Si), which leaves", "length_ang": 1.786, "bond_order": 0.65, "charge": -1.33, "hydrogen_bonds_accepted": 0}, {"atoms": "Si2–N1", "group": "NH₃", "length_ang": 1.939, "bond_order": 0.46, "charge": -0.76, "hydrogen_bonds_accepted": 0, "angle_from_the_leaving_atom": 93}, {"atoms": "Si2–F3", "group": "F", "length_ang": 1.696, "bond_order": 0.52, "charge": -0.6, "hydrogen_bonds_accepted": 1, "angle_from_the_leaving_atom": 97}, {"atoms": "Si2–F4", "group": "F", "length_ang": 1.679, "bond_order": 0.52, "charge": -0.62, "hydrogen_bonds_accepted": 0, "angle_from_the_leaving_atom": 97}, {"atoms": "Si2–F8", "group": "F", "length_ang": 1.71, "bond_order": 0.48, "charge": -0.58, "hydrogen_bonds_accepted": 1, "angle_from_the_leaving_atom": 95}, {"atoms": "Si2–O10", "group": "OH₂", "length_ang": 1.965, "bond_order": 0.37, "charge": -0.68, "hydrogen_bonds_accepted": 0, "angle_from_the_leaving_atom": 177}]}, {"point": "saddle 3", "what": "Between the two ends of its descents, H29 moves from O11 to N5.", "unstable_mode_per_cm": "519i", "that_mode_mostly_changes": ["N5–H29", "O11–H29"], "free_energy_at_25_C_kJ_per_mol": {"ωB97M-V": -24.1, "PBE0-D3(BJ)": -13.9, "r²SCAN-D4": -25.4, "LC-ωPBE-D3(BJ)": -22.4, "ωB97M-V in C-PCM": -8.8}, "energy_without_thermal_terms_by_ωB97M-V_kJ_per_mol": -114.1, "centre": "Si2", "centre's_charge": 1.9, "centre's_neighbours": [{"atoms": "Si2–N5", "group": "N(Si)(Si), which leaves", "length_ang": 1.906, "bond_order": 0.54, "charge": -1.25, "hydrogen_bonds_accepted": 1}, {"atoms": "Si2–N1", "group": "NH₃", "length_ang": 1.938, "bond_order": 0.47, "charge": -0.75, "hydrogen_bonds_accepted": 0, "angle_from_the_leaving_atom": 93}, {"atoms": "Si2–F3", "group": "F", "length_ang": 1.688, "bond_order": 0.53, "charge": -0.64, "hydrogen_bonds_accepted": 0, "angle_from_the_leaving_atom": 178}, {"atoms": "Si2–F4", "group": "F", "length_ang": 1.682, "bond_order": 0.51, "charge": -0.62, "hydrogen_bonds_accepted": 0, "angle_from_the_leaving_atom": 89}, {"atoms": "Si2–F8", "group": "F", "length_ang": 1.679, "bond_order": 0.51, "charge": -0.62, "hydrogen_bonds_accepted": 0, "angle_from_the_leaving_atom": 90}, {"atoms": "Si2–O10", "group": "OH₂", "length_ang": 1.858, "bond_order": 0.43, "charge": -0.68, "hydrogen_bonds_accepted": 0, "angle_from_the_leaving_atom": 94}], "other_changing_bonds": [{"atoms": "N5–H29", "length_ang": 1.451, "bond_order": 0.31}, {"atoms": "O11–H29", "length_ang": 1.133, "bond_order": 0.52}]}, {"point": "intermediate 3", "what": "an adduct", "molecules": "Si₃H₁₂N₂OF₃⁺ + 3 H₂O", "free_energy_at_25_C_kJ_per_mol": {"ωB97M-V": -87.2, "PBE0-D3(BJ)": -71.2, "r²SCAN-D4": -81.0, "LC-ωPBE-D3(BJ)": -84.8, "ωB97M-V in C-PCM": -91.5}, "energy_without_thermal_terms_by_ωB97M-V_kJ_per_mol": -167.7, "centre": "Si2", "centre's_charge": 1.92, "centre's_neighbours": [{"atoms": "Si2–N5", "group": "NH(Si)(Si), which leaves", "length_ang": 1.953, "bond_order": 0.47, "charge": -1.08, "hydrogen_bonds_accepted": 0}, {"atoms": "Si2–N1", "group": "NH₃", "length_ang": 1.918, "bond_order": 0.48, "charge": -0.76, "hydrogen_bonds_accepted": 0, "angle_from_the_leaving_atom": 179}, {"atoms": "Si2–F3", "group": "F", "length_ang": 1.671, "bond_order": 0.53, "charge": -0.63, "hydrogen_bonds_accepted": 0, "angle_from_the_leaving_atom": 90}, {"atoms": "Si2–F4", "group": "F", "length_ang": 1.682, "bond_order": 0.52, "charge": -0.61, "hydrogen_bonds_accepted": 0, "angle_from_the_leaving_atom": 90}, {"atoms": "Si2–F8", "group": "F", "length_ang": 1.679, "bond_order": 0.51, "charge": -0.62, "hydrogen_bonds_accepted": 0, "angle_from_the_leaving_atom": 90}, {"atoms": "Si2–O10", "group": "OH₂", "length_ang": 1.804, "bond_order": 0.47, "charge": -0.72, "hydrogen_bonds_accepted": 0, "angle_from_the_leaving_atom": 91}]}, {"point": "saddle 4", "what": "Between the two ends of its descents, H25 moves from O10 to O12.", "unstable_mode_per_cm": "345i", "that_mode_mostly_changes": ["O10–H25", "O12–H25"], "free_energy_at_25_C_kJ_per_mol": {"ωB97M-V": -68.2, "PBE0-D3(BJ)": -56.7, "r²SCAN-D4": -66.5, "LC-ωPBE-D3(BJ)": -68.3, "ωB97M-V in C-PCM": -69.6}, "energy_without_thermal_terms_by_ωB97M-V_kJ_per_mol": -144.1, "centre": "Si2", "centre's_charge": 1.91, "centre's_neighbours": [{"atoms": "Si2–N5", "group": "NH(Si)(Si), which leaves", "length_ang": 1.99, "bond_order": 0.43, "charge": -1.1, "hydrogen_bonds_accepted": 0}, {"atoms": "Si2–N1", "group": "NH₃", "length_ang": 1.925, "bond_order": 0.48, "charge": -0.76, "hydrogen_bonds_accepted": 0, "angle_from_the_leaving_atom": 89}, {"atoms": "Si2–F3", "group": "F", "length_ang": 1.675, "bond_order": 0.54, "charge": -0.63, "hydrogen_bonds_accepted": 0, "angle_from_the_leaving_atom": 178}, {"atoms": "Si2–F4", "group": "F", "length_ang": 1.684, "bond_order": 0.51, "charge": -0.62, "hydrogen_bonds_accepted": 0, "angle_from_the_leaving_atom": 88}, {"atoms": "Si2–F8", "group": "F", "length_ang": 1.688, "bond_order": 0.5, "charge": -0.61, "hydrogen_bonds_accepted": 1, "angle_from_the_leaving_atom": 87}, {"atoms": "Si2–O10", "group": "OH", "length_ang": 1.779, "bond_order": 0.51, "charge": -0.76, "hydrogen_bonds_accepted": 1, "angle_from_the_leaving_atom": 88}], "other_changing_bonds": [{"atoms": "O10–H25", "length_ang": 1.241, "bond_order": 0.38}, {"atoms": "O12–H25", "length_ang": 1.174, "bond_order": 0.45}], "other_imaginary_modes_counted_as_real_per_cm": ["24i"]}, {"point": "intermediate 4", "what": "an adduct", "molecules": "Si₃H₁₁N₂OF₃ + H₃O⁺ + 2 H₂O", "free_energy_at_25_C_kJ_per_mol": {"ωB97M-V": -77.8, "PBE0-D3(BJ)": -65.3, "r²SCAN-D4": -75.4, "LC-ωPBE-D3(BJ)": -76.9, "ωB97M-V in C-PCM": -78.8}, "energy_without_thermal_terms_by_ωB97M-V_kJ_per_mol": -159.2, "centre": "Si2", "centre's_charge": 1.91, "centre's_neighbours": [{"atoms": "Si2–N5", "group": "NH(Si)(Si), which leaves", "length_ang": 1.975, "bond_order": 0.44, "charge": -1.08, "hydrogen_bonds_accepted": 0}, {"atoms": "Si2–N1", "group": "NH₃", "length_ang": 1.923, "bond_order": 0.47, "charge": -0.76, "hydrogen_bonds_accepted": 0, "angle_from_the_leaving_atom": 177}, {"atoms": "Si2–F3", "group": "F", "length_ang": 1.692, "bond_order": 0.51, "charge": -0.62, "hydrogen_bonds_accepted": 0, "angle_from_the_leaving_atom": 91}, {"atoms": "Si2–F4", "group": "F", "length_ang": 1.696, "bond_order": 0.49, "charge": -0.61, "hydrogen_bonds_accepted": 1, "angle_from_the_leaving_atom": 89}, {"atoms": "Si2–F8", "group": "F", "length_ang": 1.684, "bond_order": 0.53, "charge": -0.63, "hydrogen_bonds_accepted": 0, "angle_from_the_leaving_atom": 88}, {"atoms": "Si2–O9", "group": "OH", "length_ang": 1.748, "bond_order": 0.54, "charge": -0.84, "hydrogen_bonds_accepted": 1, "angle_from_the_leaving_atom": 90}], "imaginary_modes_counted_as_real_per_cm": ["50i", "7i"]}, {"point": "saddle 5", "what": "Between the two ends of its descents, Si2–N5 breaks.", "unstable_mode_per_cm": "81i", "that_mode_mostly_changes": ["Si2–N5"], "free_energy_at_25_C_kJ_per_mol": {"ωB97M-V": -53.3, "PBE0-D3(BJ)": -40.3, "r²SCAN-D4": -50.9, "LC-ωPBE-D3(BJ)": -47.9, "ωB97M-V in C-PCM": -41.1}, "energy_without_thermal_terms_by_ωB97M-V_kJ_per_mol": -134.2, "centre": "Si2", "centre's_charge": 1.98, "centre's_neighbours": [{"atoms": "Si2–N5", "group": "NH(Si)(Si), which leaves", "length_ang": 2.736, "bond_order": 0.11, "charge": -1.15, "hydrogen_bonds_accepted": 0}, {"atoms": "Si2–N1", "group": "NH₃", "length_ang": 1.913, "bond_order": 0.48, "charge": -0.77, "hydrogen_bonds_accepted": 0, "angle_from_the_leaving_atom": 85}, {"atoms": "Si2–F3", "group": "F", "length_ang": 1.662, "bond_order": 0.56, "charge": -0.6, "hydrogen_bonds_accepted": 0, "angle_from_the_leaving_atom": 84}, {"atoms": "Si2–F4", "group": "F", "length_ang": 1.635, "bond_order": 0.58, "charge": -0.61, "hydrogen_bonds_accepted": 0, "angle_from_the_leaving_atom": 176}, {"atoms": "Si2–F8", "group": "F", "length_ang": 1.652, "bond_order": 0.56, "charge": -0.6, "hydrogen_bonds_accepted": 0, "angle_from_the_leaving_atom": 77}, {"atoms": "Si2–O10", "group": "OH", "length_ang": 1.699, "bond_order": 0.64, "charge": -0.86, "hydrogen_bonds_accepted": 1, "angle_from_the_leaving_atom": 79}]}, {"point": "the products' complex", "molecules": "SiH₄NOF₃ + Si₂H₈N⁺ + 3 H₂O", "free_energy_at_25_C_kJ_per_mol": {"ωB97M-V": -78.8, "PBE0-D3(BJ)": -72.9, "r²SCAN-D4": -77.2, "LC-ωPBE-D3(BJ)": -73.5, "ωB97M-V in C-PCM": -86.8}, "energy_without_thermal_terms_by_ωB97M-V_kJ_per_mol": -157.3, "centre": "Si2", "centre's_charge": 2.02, "centre's_neighbours": [{"atoms": "Si2–N5", "group": "NH₂(Si)(Si), which leaves", "length_ang": 4.679, "bond_order": 0, "charge": -0.97, "hydrogen_bonds_accepted": 0}, {"atoms": "Si2–N1", "group": "NH₃", "length_ang": 1.919, "bond_order": 0.47, "charge": -0.78, "hydrogen_bonds_accepted": 0}, {"atoms": "Si2–F3", "group": "F", "length_ang": 1.63, "bond_order": 0.6, "charge": -0.6, "hydrogen_bonds_accepted": 0}, {"atoms": "Si2–F4", "group": "F", "length_ang": 1.637, "bond_order": 0.58, "charge": -0.59, "hydrogen_bonds_accepted": 1}, {"atoms": "Si2–F8", "group": "F", "length_ang": 1.671, "bond_order": 0.56, "charge": -0.62, "hydrogen_bonds_accepted": 0}, {"atoms": "Si2–O9", "group": "OH", "length_ang": 1.658, "bond_order": 0.71, "charge": -0.88, "hydrogen_bonds_accepted": 1}]}], "another_path": {"mechanism": "associative: the centre takes a new group, and the bond breaks afterwards", "points": ["the reactants' complex", "saddle 1", "intermediate 1", {"point": "saddle 6", "what": "Between the two ends of its descents, H22 moves from O11 to N5.", "unstable_mode_per_cm": "1005i", "that_mode_mostly_changes": ["N5–H22", "O11–H22"], "free_energy_at_25_C_kJ_per_mol": {"ωB97M-V": -19.6, "PBE0-D3(BJ)": -16.0, "r²SCAN-D4": -25.0, "LC-ωPBE-D3(BJ)": -19.0, "ωB97M-V in C-PCM": -26.0}, "energy_without_thermal_terms_by_ωB97M-V_kJ_per_mol": -83.1, "centre": "Si2", "centre's_charge": 1.98, "centre's_neighbours": [{"atoms": "Si2–N5", "group": "N(Si)(Si), which leaves", "length_ang": 1.848, "bond_order": 0.59, "charge": -1.21, "hydrogen_bonds_accepted": 1}, {"atoms": "Si2–N1", "group": "NH₃", "length_ang": 1.906, "bond_order": 0.5, "charge": -0.77, "hydrogen_bonds_accepted": 0, "angle_from_the_leaving_atom": 177}, {"atoms": "Si2–F3", "group": "F", "length_ang": 1.632, "bond_order": 0.59, "charge": -0.58, "hydrogen_bonds_accepted": 0, "angle_from_the_leaving_atom": 91}, {"atoms": "Si2–F4", "group": "F", "length_ang": 1.626, "bond_order": 0.6, "charge": -0.58, "hydrogen_bonds_accepted": 0, "angle_from_the_leaving_atom": 94}, {"atoms": "Si2–F8", "group": "F", "length_ang": 1.625, "bond_order": 0.6, "charge": -0.58, "hydrogen_bonds_accepted": 0, "angle_from_the_leaving_atom": 92}], "other_changing_bonds": [{"atoms": "N5–H22", "length_ang": 1.312, "bond_order": 0.41}, {"atoms": "O11–H22", "length_ang": 1.215, "bond_order": 0.42}]}, {"point": "intermediate 5", "what": "an adduct", "molecules": "Si₃H₁₀N₂F₃⁺ + 4 H₂O", "free_energy_at_25_C_kJ_per_mol": {"ωB97M-V": -30.4, "PBE0-D3(BJ)": -21.4, "r²SCAN-D4": -26.0, "LC-ωPBE-D3(BJ)": -26.1, "ωB97M-V in C-PCM": -39.1}, "energy_without_thermal_terms_by_ωB97M-V_kJ_per_mol": -100.9, "centre": "Si2", "centre's_charge": 1.99, "centre's_neighbours": [{"atoms": "Si2–N5", "group": "NH(Si)(Si), which leaves", "length_ang": 1.901, "bond_order": 0.53, "charge": -1.11, "hydrogen_bonds_accepted": 0}, {"atoms": "Si2–N1", "group": "NH₃", "length_ang": 1.881, "bond_order": 0.53, "charge": -0.78, "hydrogen_bonds_accepted": 0, "angle_from_the_leaving_atom": 180}, {"atoms": "Si2–F3", "group": "F", "length_ang": 1.624, "bond_order": 0.6, "charge": -0.57, "hydrogen_bonds_accepted": 0, "angle_from_the_leaving_atom": 91}, {"atoms": "Si2–F4", "group": "F", "length_ang": 1.621, "bond_order": 0.61, "charge": -0.58, "hydrogen_bonds_accepted": 0, "angle_from_the_leaving_atom": 90}, {"atoms": "Si2–F8", "group": "F", "length_ang": 1.615, "bond_order": 0.62, "charge": -0.58, "hydrogen_bonds_accepted": 0, "angle_from_the_leaving_atom": 90}]}, {"point": "saddle 7", "what": "Between the two ends of its descents, Si2–O10 forms.", "unstable_mode_per_cm": "66i", "that_mode_mostly_changes": ["Si2–O10"], "free_energy_at_25_C_kJ_per_mol": {"ωB97M-V": -22.7, "PBE0-D3(BJ)": -8.9, "r²SCAN-D4": -16.5, "LC-ωPBE-D3(BJ)": -15.4, "ωB97M-V in C-PCM": -33.2}, "energy_without_thermal_terms_by_ωB97M-V_kJ_per_mol": -97.2, "centre": "Si2", "centre's_charge": 1.99, "centre's_neighbours": [{"atoms": "Si2–N5", "group": "NH(Si)(Si), which leaves", "length_ang": 1.907, "bond_order": 0.53, "charge": -1.1, "hydrogen_bonds_accepted": 0}, {"atoms": "Si2–N1", "group": "NH₃", "length_ang": 1.884, "bond_order": 0.53, "charge": -0.78, "hydrogen_bonds_accepted": 0, "angle_from_the_leaving_atom": 176}, {"atoms": "Si2–F3", "group": "F", "length_ang": 1.62, "bond_order": 0.61, "charge": -0.58, "hydrogen_bonds_accepted": 0, "angle_from_the_leaving_atom": 89}, {"atoms": "Si2–F4", "group": "F", "length_ang": 1.62, "bond_order": 0.6, "charge": -0.58, "hydrogen_bonds_accepted": 0, "angle_from_the_leaving_atom": 92}, {"atoms": "Si2–F8", "group": "F", "length_ang": 1.623, "bond_order": 0.6, "charge": -0.57, "hydrogen_bonds_accepted": 0, "angle_from_the_leaving_atom": 90}, {"atoms": "Si2–O10", "group": "OH₂", "length_ang": 3.171, "bond_order": 0.04, "charge": -0.76, "hydrogen_bonds_accepted": 1, "angle_from_the_leaving_atom": 87}]}, "intermediate 3", "saddle 4", "intermediate 4", "saddle 5", "the products' complex"]}, "net_reaction": {"about": "That bond's reaction with the neutral reagent, between separate molecules in the continuum with no explicit water, each at 1 mol/L but for water, which is pure. Against eight measured equilibria, ωB97M-V's net reactions are 28 kJ/mol (109%) too favourable for the four in which HF replaces a borate's OH, and 6 (47%) off on average for the rest. Against the NBS tables (Wagman et al., J. Phys. Chem. Ref. Data 11, Suppl. 2, 1982), ωB97M-V in SMD hydrates a lone HF 14 kJ/mol (43%) too weakly, and a water 4 kJ/mol (16%) too strongly, which by itself makes the side with HF too high.", "smiles": "F + N[Si](F)(F)N([SiH3])[SiH3] >> N[Si](F)(F)F + [SiH3]N[SiH3]", "free_energy_at_25_C_kJ_per_mol": {"ωB97M-V": -66.1, "PBE0-D3(BJ)": -62.6, "r²SCAN-D4": -72.3, "LC-ωPBE-D3(BJ)": -59.6, "CCSD(T)": -68.0, "ωB97M-V in C-PCM": -67.3}, "energy_without_thermal_terms_by_ωB97M-V_kJ_per_mol": -51.6}, "other_saddles_or_held_points": {"about": "These are the structures' own B3LYP-D4 energies, with no thermal terms, above the reactants' complex. None is on the paths above.", "list": [{"between": ["the products' complex", "intermediate 3"], "is_a_saddle": true, "energy_kJ_per_mol": -52.7, "changing_bonds_ang": ["Si–N 3.28", "O–H 1.44", "O–H 1.06"]}]}, "starts_in_the_search": 10200, "series": ["Si–N(SiH₃)₂, with NH₂ or F on the centre, in which what changes is the number of F groups on the centre", "Si(NH₂)F₂–N(SiH₃)₂ with each etchant"], "structures_ang": {"the separate cluster": ["N 1.735 1.471 -0.707", "Si 0.326 1.342 0.193", "F 0.452 1.795 1.737", "F -0.692 2.445 -0.391", "N -0.315 -0.230 0.157", "Si -1.493 -0.810 1.329", "Si 0.149 -1.332 -1.137", "H 2.007 2.350 -1.144", "H 2.539 0.867 -0.544", "H -1.907 0.328 2.180", "H -2.674 -1.357 0.619", "H -0.908 -1.881 2.170", "H 1.595 -1.646 -1.083", "H -0.629 -2.575 -0.913", "H -0.184 -0.768 -2.466"], "the reactants' complex": ["N 0.809 1.093 -1.469", "Si 0.756 2.319 -0.177", "F 0.064 3.577 -0.856", "F 2.276 2.698 0.093", "N -0.009 1.769 1.201", "Si 0.917 1.136 2.581", "Si -1.773 1.781 1.418", "F -1.791 0.546 -1.736", "O -0.558 -2.174 1.029", "O 1.633 -1.335 -0.448", "O 0.534 -2.408 -2.749", "O -1.684 -1.779 -1.413", "H 1.344 1.374 -2.303", "H -0.179 0.870 -1.767", "H 2.164 0.523 2.076", "H 0.052 0.125 3.232", "H 1.226 2.225 3.533", "H -2.367 2.642 0.376", "H -2.041 2.328 2.768", "H -2.297 0.401 1.340", "H -1.766 -0.575 -1.571", "H -0.940 -1.665 1.763", "H -0.543 -3.094 1.337", "H 0.952 -1.625 0.203", "H 2.489 -1.405 0.000", "H 1.211 0.180 -1.112", "H 1.117 -2.146 -2.000", "H 0.698 -3.354 -2.886", "H -0.918 -2.085 -1.983", "H -1.376 -1.941 -0.482"], "saddle 1": ["N 0.981 1.020 -1.519", "Si 0.654 2.299 -0.313", "F -0.173 3.395 -1.108", "F 2.092 2.918 -0.023", "N -0.079 1.750 1.081", "Si 0.898 1.210 2.465", "Si -1.836 1.712 1.350", "F -1.722 0.677 -1.645", "O -0.507 -2.181 1.133", "O 1.660 -1.385 -0.380", "O 0.451 -2.438 -2.648", "O -1.719 -1.657 -1.268", "H 1.652 1.289 -2.252", "H 0.079 0.775 -1.973", "H 2.201 0.734 1.956", "H 0.149 0.113 3.118", "H 1.091 2.323 3.421", "H -2.496 2.642 0.413", "H -2.039 2.159 2.750", "H -2.352 0.336 1.211", "H -1.745 -0.390 -1.457", "H -0.791 -1.704 1.930", "H -0.517 -3.120 1.382", "H 0.977 -1.662 0.276", "H 2.520 -1.507 0.050", "H 1.328 0.121 -1.069", "H 1.061 -2.190 -1.918", "H 0.565 -3.394 -2.766", "H -0.990 -2.014 -1.850", "H -1.396 -1.830 -0.348"], "intermediate 1": ["N -1.388 0.055 0.855", "Si -0.293 0.926 -0.369", "F -1.704 1.466 -1.119", "F 0.084 0.087 -1.733", "N 0.301 2.507 -0.042", "Si 1.812 2.708 0.834", "Si -0.624 3.899 -0.586", "F 1.029 0.163 0.405", "O 0.227 -3.428 -0.041", "O 1.204 -2.121 1.928", "O -2.211 -2.492 -0.211", "O 1.435 -2.358 -2.025", "H -1.723 -0.861 0.482", "H -0.921 -0.150 1.746", "H 2.964 2.123 0.108", "H 2.054 4.164 0.973", "H 1.746 2.127 2.196", "H 0.133 5.113 -0.202", "H -1.956 3.970 0.061", "H -0.794 3.916 -2.058", "H 0.715 -3.049 -0.865", "H -0.735 -3.123 -0.110", "H 1.045 -1.462 -2.054", "H 2.101 -2.392 2.179", "H 1.299 -1.240 1.516", "H 0.634 -2.955 0.780", "H -2.546 -2.455 -1.122", "H -2.884 -2.978 0.293", "H -2.233 0.599 1.066", "H 1.230 -2.758 -2.885"], "saddle 2": ["N 0.770 0.025 -2.249", "Si -0.474 -0.281 -0.866", "F -1.608 0.387 -1.891", "F -1.214 0.476 0.408", "N -0.934 -1.941 -0.933", "Si -0.181 -3.087 0.155", "Si -2.166 -2.442 -2.069", "F 0.910 -0.452 0.118", "O -0.827 0.572 3.195", "O 0.544 2.488 -0.935", "O 1.539 0.811 2.345", "O 1.851 3.224 1.493", "H 0.371 -0.120 -3.182", "H 1.073 1.008 -2.190", "H -0.923 -4.365 0.062", "H 1.238 -3.343 -0.200", "H -0.237 -2.612 1.558", "H -1.831 -2.004 -3.446", "H -3.505 -1.908 -1.718", "H -2.232 -3.922 -2.052", "H 1.607 -0.562 -2.169", "H -1.203 1.349 3.641", "H 1.406 3.899 2.031", "H -1.255 0.541 2.317", "H -0.194 3.098 -1.078", "H 0.975 2.798 -0.112", "H 1.433 0.296 1.504", "H 1.697 1.781 2.062", "H 0.597 0.763 2.791", "H 2.772 3.524 1.410"], "intermediate 2": ["N -0.728 0.388 -2.445", "Si -0.718 0.244 -0.512", "F -0.617 0.403 1.173", "F -2.301 0.802 -0.524", "N -1.116 -1.497 -0.538", "Si 0.164 -2.664 -0.479", "Si -2.782 -1.972 -0.520", "F 0.972 0.005 -0.632", "O 1.798 3.057 0.971", "O -0.236 2.148 -0.575", "O 2.716 0.637 1.229", "O 1.235 -0.292 3.029", "H -0.569 1.340 -2.787", "H -0.006 -0.201 -2.871", "H 1.031 -2.624 -1.687", "H 1.045 -2.496 0.706", "H -0.426 -4.024 -0.403", "H -3.524 -1.466 -1.706", "H -3.509 -1.512 0.693", "H -2.861 -3.455 -0.549", "H -1.624 0.079 -2.835", "H 2.366 3.710 0.528", "H 0.421 -0.199 2.489", "H 2.482 1.625 1.214", "H -0.989 2.741 -0.412", "H 0.511 2.472 0.001", "H 2.225 0.284 0.441", "H 2.194 0.227 2.045", "H 1.493 3.487 1.788", "H 1.350 -1.246 3.168"], "saddle 3": ["N -0.025 2.097 2.181", "Si 0.812 0.862 0.945", "F 2.277 1.426 1.565", "F 0.871 2.024 -0.270", "N -0.865 0.277 0.253", "Si -1.825 -0.747 1.340", "Si -1.736 1.495 -0.706", "F 0.759 -0.358 2.097", "O 1.443 -0.074 -2.800", "O 1.795 -0.275 -0.148", "O -0.522 -1.451 -1.636", "O 1.156 -2.895 -0.159", "H 0.504 2.110 3.059", "H -0.011 3.057 1.823", "H -1.215 -2.088 1.464", "H -3.170 -0.910 0.739", "H -1.993 -0.127 2.676", "H -1.782 2.811 -0.030", "H -3.131 1.022 -0.877", "H -1.131 1.622 -2.050", "H -0.996 1.897 2.440", "H 1.220 0.788 -3.189", "H 1.778 -3.559 -0.500", "H 2.091 -0.477 -3.400", "H 1.671 -1.256 -0.034", "H 1.779 -0.097 -1.129", "H 0.011 -2.184 -1.214", "H 0.112 -1.018 -2.276", "H -0.641 -0.690 -0.806", "H 0.764 -3.281 0.642"], "intermediate 3": ["N -2.603 1.610 0.533", "Si -0.852 1.070 -0.036", "F -1.516 0.296 -1.360", "F -0.714 2.530 -0.858", "N 0.932 0.560 -0.647", "Si 2.198 0.477 0.652", "Si 1.491 1.486 -2.110", "F -0.198 1.728 1.363", "O -1.147 -2.733 -0.340", "O -1.030 -0.482 0.867", "O 0.931 -2.056 -1.967", "O -0.642 -0.715 3.423", "H -3.191 1.878 -0.263", "H -3.104 0.868 1.032", "H 3.353 -0.215 0.035", "H 1.695 -0.306 1.792", "H 2.577 1.854 1.016", "H 1.873 2.846 -1.690", "H 0.443 1.461 -3.142", "H 2.691 0.764 -2.592", "H 0.304 -0.759 3.637", "H 0.843 -0.413 -1.011", "H -1.103 -1.396 0.408", "H -0.380 -2.644 -0.956", "H -0.849 -0.575 1.857", "H -0.934 -3.483 0.238", "H 1.786 -2.510 -1.904", "H 0.731 -2.021 -2.916", "H -2.570 2.419 1.161", "H -1.017 -1.538 3.778"], "saddle 4": ["N -0.539 1.770 -1.551", "Si -0.878 0.075 -0.703", "F -2.520 0.400 -0.774", "F -0.895 -0.681 -2.208", "N 1.084 -0.253 -0.626", "Si 1.603 -1.286 0.776", "Si 1.820 -0.807 -2.189", "F -0.727 0.848 0.790", "O -2.556 0.720 2.841", "O -1.121 -1.486 0.112", "O 2.070 2.450 -0.341", "O -2.395 -1.774 2.144", "H -1.310 2.414 -1.347", "H 0.324 2.239 -1.233", "H 3.035 -0.960 0.977", "H 1.476 -2.699 0.372", "H 0.847 -0.962 1.994", "H 3.281 -0.850 -1.948", "H 1.334 -2.160 -2.505", "H 1.517 0.190 -3.232", "H -0.488 1.699 -2.572", "H -2.184 0.962 3.705", "H 2.146 2.807 0.558", "H -1.887 0.996 2.183", "H -1.767 -1.641 1.160", "H -1.318 -2.223 -0.487", "H 1.520 0.676 -0.438", "H 2.905 2.678 -0.778", "H -2.498 -0.843 2.538", "H -1.881 -2.299 2.780"], "intermediate 4": ["N 1.800 1.562 -1.516", "Si 0.935 -0.120 -1.166", "F 2.435 -0.878 -0.971", "F -0.570 0.644 -1.334", "N 0.000 -1.840 -0.910", "Si 1.085 -3.292 -1.049", "Si -1.062 -1.886 0.568", "F 0.968 -0.441 -2.818", "O 0.864 0.185 0.555", "O -2.034 0.886 3.348", "O -0.354 2.033 1.738", "O -1.555 2.994 -0.335", "H 2.795 1.443 -1.732", "H 1.383 2.048 -2.317", "H 1.814 -3.238 -2.327", "H 1.962 -3.327 0.133", "H 0.182 -4.467 -1.031", "H -1.828 -0.640 0.705", "H -0.206 -2.185 1.731", "H -1.990 -3.018 0.337", "H 1.746 2.203 -0.719", "H 0.167 1.259 1.264", "H -1.157 3.794 -0.714", "H 1.642 -0.115 1.048", "H -2.728 0.413 2.860", "H -2.509 1.502 3.929", "H -1.036 1.609 2.362", "H -0.858 2.509 0.990", "H -1.259 2.257 -0.907", "H -0.635 -1.894 -1.721"], "saddle 5": ["N 0.724 -1.638 -0.726", "Si -0.998 -1.157 -1.408", "F -2.397 -0.451 -1.960", "F -1.402 -2.713 -1.706", "N -0.188 1.428 -1.025", "Si 1.084 1.802 -2.177", "Si -1.652 2.390 -0.935", "F -0.233 -0.781 -2.823", "O -0.089 -0.127 2.240", "O -1.453 -0.925 0.212", "O 2.223 0.260 1.128", "O 0.081 -2.004 3.983", "H 0.637 -2.369 -0.011", "H 1.255 -0.876 -0.278", "H 2.096 0.724 -2.172", "H 1.771 3.075 -1.828", "H 0.467 1.959 -3.511", "H -1.372 3.758 -0.422", "H -2.620 1.749 -0.019", "H -2.206 2.512 -2.302", "H 1.324 -2.018 -1.466", "H -0.649 -0.454 1.450", "H 2.514 1.186 1.086", "H -0.029 -0.884 2.929", "H -2.356 -0.587 0.326", "H 0.843 0.055 1.879", "H 2.959 -0.223 1.537", "H 0.193 1.271 -0.087", "H 0.200 -2.875 3.571", "H -0.727 -2.086 4.515"], "the products' complex": ["N -2.923 0.380 0.948", "Si -1.667 0.027 2.354", "F -2.890 0.246 3.409", "F -1.514 -1.483 1.741", "N 1.792 -0.359 -0.774", "Si 2.703 -0.478 0.802", "Si 2.708 -0.502 -2.343", "F -0.601 -0.330 3.591", "O -0.769 1.307 1.801", "O -0.364 -2.074 -0.887", "O -1.784 0.099 -1.750", "O 0.078 1.842 -0.768", "H -3.736 -0.244 1.009", "H -3.292 1.336 0.999", "H 3.673 -1.578 0.630", "H 3.369 0.825 0.988", "H 1.703 -0.763 1.844", "H 1.758 -0.134 -3.409", "H 3.151 -1.906 -2.431", "H 3.845 0.435 -2.247", "H -2.538 0.263 -0.008", "H 0.027 1.498 2.322", "H -1.142 0.836 -1.630", "H -0.271 1.803 0.153", "H -0.696 -2.157 0.023", "H 1.012 -1.087 -0.781", "H -2.255 0.273 -2.579", "H -0.950 -1.389 -1.291", "H 0.323 2.764 -0.935", "H 1.250 0.549 -0.783"], "saddle 6": ["N -2.421 0.929 1.380", "Si -1.091 0.900 0.015", "F -1.879 -0.388 -0.603", "F -1.549 2.396 -0.427", "N 0.205 0.774 -1.297", "Si 1.329 2.167 -1.404", "Si -0.371 0.240 -2.910", "F 0.013 0.770 1.201", "O -1.790 -1.705 2.470", "O -0.057 -2.866 0.628", "O 1.596 -1.202 -0.559", "O 3.357 -0.239 1.184", "H -3.374 1.017 1.011", "H -2.377 0.042 1.915", "H 1.459 2.781 -0.067", "H 0.798 3.151 -2.374", "H 2.636 1.654 -1.869", "H -1.659 0.889 -3.232", "H -0.492 -1.231 -2.924", "H 0.662 0.670 -3.883", "H 3.065 0.644 1.463", "H 0.935 -0.243 -0.903", "H 0.372 -3.615 1.068", "H -1.381 -1.650 3.349", "H -0.648 -2.464 1.308", "H -2.554 -2.291 2.593", "H 0.995 -1.852 -0.076", "H 2.275 -0.878 0.102", "H -2.288 1.696 2.048", "H 4.235 -0.096 0.794"], "intermediate 5": ["N -2.193 1.240 1.003", "Si -0.610 1.151 -0.009", "F -1.215 -0.123 -0.815", "F -0.890 2.647 -0.567", "N 0.987 1.063 -1.035", "Si 2.039 2.550 -0.905", "Si 0.760 0.537 -2.769", "F 0.233 0.916 1.349", "O -1.327 -2.759 0.471", "O 1.146 -2.486 1.682", "O 2.615 -0.850 0.090", "O -2.468 -1.186 2.446", "H -3.025 1.380 0.418", "H -2.354 0.365 1.557", "H 1.858 3.115 0.444", "H 1.598 3.480 -1.962", "H 3.424 2.095 -1.131", "H -0.440 1.219 -3.285", "H 0.643 -0.931 -2.782", "H 1.974 0.985 -3.485", "H -3.384 -1.442 2.632", "H 1.571 0.287 -0.596", "H 0.261 -2.605 1.267", "H -1.624 -3.649 0.224", "H 0.968 -2.062 2.536", "H -1.375 -2.231 -0.343", "H 2.094 -1.469 0.666", "H 3.063 -1.414 -0.557", "H -2.181 2.016 1.675", "H -2.148 -1.838 1.781"], "saddle 7": ["N -2.307 1.727 0.248", "Si -0.520 1.331 -0.202", "F -1.048 0.025 -1.002", "F -0.403 2.665 -1.113", "N 1.275 0.822 -0.595", "Si 2.530 1.323 0.632", "Si 1.801 1.221 -2.301", "F -0.117 1.600 1.347", "O -0.710 -3.313 -0.235", "O -0.690 -1.252 1.629", "O 1.603 -1.928 -0.914", "O -3.154 -0.236 2.131", "H -2.397 2.645 0.698", "H -2.921 1.742 -0.574", "H 3.832 1.071 -0.025", "H 2.372 0.478 1.827", "H 2.358 2.762 0.896", "H 2.916 0.308 -2.615", "H 2.252 2.625 -2.290", "H 0.651 1.002 -3.196", "H -2.300 -0.727 2.024", "H 1.302 -0.237 -0.591", "H -0.712 -2.034 1.035", "H -1.424 -3.276 -0.892", "H -0.134 -1.513 2.378", "H -0.652 -4.245 0.029", "H 0.820 -2.478 -0.684", "H 2.331 -2.287 -0.386", "H -2.711 1.028 0.914", "H -3.841 -0.848 1.828"]}, "run_times": ["search by a learned potential (OrbMol-v2) plus a model of solvation (30 atoms): 1,083 s on 32 vCPUs (AMD EPYC).", "convergence of saddles, with the descents to their ends, by B3LYP-D4 in C-PCM water, in PySCF, 8 runs (30 atoms): 403 to 854 s each on 16 vCPUs (AMD EPYC, Intel Xeon).", "relaxation of the lowest candidates by B3LYP-D4 in C-PCM water, in PySCF, 8 runs (30 atoms): 343 to 613 s each on 16 vCPUs (AMD EPYC, Intel Xeon).", "vibrations by B3LYP-D4 in C-PCM water, in PySCF, 14 runs (30 atoms): 450 to 828 s each on 32 vCPUs (AMD EPYC, Intel Xeon).", "def2-TZVPD single points in PySCF, in four functionals in SMD water, and in ωB97M-V also in C-PCM and a vacuum, 15 runs (30 atoms): 531 to 776 s each on 8 vCPUs (AMD EPYC).", "search by a learned potential (OrbMol-v2) plus a model of solvation, 3 runs (15 atoms): 185 to 392 s each on 16 vCPUs (AMD EPYC, Intel Xeon).", "relaxation of the lowest candidates by B3LYP-D4 in C-PCM water, in PySCF, 9 runs (2 to 15 atoms): 12 to 172 s each on 4 vCPUs (AMD EPYC, Intel Xeon).", "vibrations by B3LYP-D4 in C-PCM water, in PySCF (15 atoms): 190 s on 16 vCPUs (AMD EPYC).", "vibrations by B3LYP-D4 in C-PCM water, in PySCF, 4 runs (2 to 15 atoms): 7 to 311 s each on 4 vCPUs (AMD EPYC).", "search by a learned potential (OrbMol-v2) plus a model of solvation, 3 runs (2 to 10 atoms): 11 to 133 s each on 4 vCPUs (AMD EPYC).", "def2-TZVPD single points in PySCF, in four functionals in SMD water, and in ωB97M-V also in C-PCM and a vacuum, 5 runs (2 to 15 atoms): 11 to 171 s each on 4 vCPUs (AMD EPYC)."]}